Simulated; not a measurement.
{"formula": "PbClF", "space_group": "P4/nmm", "property": "electronic permittivity and Born charges", "method": {"name": "HSE06 perturbation theory, with the ions held, on the structure from r²SCAN", "program": "dft", "known_error": "In our tests of HSE06 on 19 crystals without moments, the electronic permittivity was typically 2% from the measured one, and at worst 35% too low."}, "notes": ["The indices and the reflectance, at normal incidence, hold well below the gap and above the vibrations, and the polarisability is by Clausius and Mossotti's relation. A single permittivity is a mean over directions, and the single index and the reflectance follow from the mean electronic permittivity. The principal indices are listed lowest first, and the birefringence is their spread.", "Tensors have x along a and y in the plane of a and b, and a Born tensor is that of the atom at its site's listed position, with a row for each direction of the field.", "The structure's stability wasn't tested in HSE06.", "The values leave out spin–orbit coupling.", "The remaining notes are on the crystal's structure and ground state.", "Without spin–orbit coupling, the gap in r²SCAN of a halide of Tl or Pb is typically about 10% too narrow.", "With spin–orbit coupling a gap in r²SCAN is usually too narrow, so it needn't be nearer the real one than the gap without."], "structure": {"origin_choice": 2, "cell": {"a": 4.108, "c": 7.262}, "sites": [["Pb", "2c", 0.25, 0.25, 0.2043], ["Cl", "2c", 0.25, 0.25, 0.6502], ["F", "2a", 0.75, 0.25, 0]], "relaxed_in": "r²SCAN", "starting_structure": "a measured one from the Crystallography Open Database"}, "values": {"electronic_permittivity": 4.14, "refractive_index": 2.03, "principal_refractive_indices": [1.948, 2.075, 2.075], "birefringence": 0.127, "reflectance_below_the_gap": 0.116, "electronic_polarisability_Å3_per_formula_unit": 7.48, "electronic_permittivity_tensor": [[4.31, 0, 0], [0, 4.31, 0], [0, 0, 3.8]], "born_charges_e": [{"site": "Pb", "mean": 3.57, "tensor": [[3.71, 0, 0], [0, 3.71, 0], [0, 0, 3.3]]}, {"site": "Cl", "mean": -1.74, "tensor": [[-1.95, 0, 0], [0, -1.95, 0], [0, 0, -1.33]]}, {"site": "F", "mean": -1.83, "tensor": [[-1.76, 0, 0], [0, -1.76, 0], [0, 0, -1.98]]}]}, "measured": ["The measured refractive index is 2.006, for light of 589 nm polarised along c (quoted by Swanson and Tatge, 1953).", "The measured refractive index is 2.145, for light of 589 nm polarised in the basal plane (quoted by Swanson and Tatge, 1953).", "An index that is measured with visible or near-infrared light lies above its long-wavelength limit, and the more so the nearer the light is to the gap.", "Measured: refractive index 2.15 (single crystal, at 420 nm).", "Measured: refractive index 2.1 (matlockite, at 589 nm)."], "ground_state": {"method": "r²SCAN", "program": "dft", "energy_above_hull_meV_per_atom": 0, "magnetic_order": "none"}, "run_times": {"this_property": ["HSE06 single point (6 atoms, 18 k-points): 6 s on 16 vCPUs (AMD EPYC).", "HSE06 DFPT permittivity and Born charges with their ground state (6 atoms, 18 k-points, further k-points of its own for the field's response): 14 s on 16 vCPUs (AMD EPYC).", "Together these used 5.3 vCPU-minutes."]}}